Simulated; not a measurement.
{"step": "cyclo[CH(O)CHCHCHCH]* → (Cp)* + O*", "abbreviations": {"Cp": "cyclopentadienyl, C5H5"}, "face": "Ni(111)", "about": "Part of a network of reactions for the thermal atomic layer deposition of Ni on itself. The slab was cut from the crystal at rev-vdW-DF2's lattice (a = 3.497 Å), and is 6.1 Å thick, with its lowest 50% of atoms held. It's a magnet in rev-vdW-DF2, with up to 0.7 μB on an atom, and the learned potentials that proposed its structures take no spin. In rev-vdW-DF2's tests of this slab with Cl, CO and an adatom, a finer k-mesh than the energies' moved an energy of adsorption by up to 0.01 eV (0.8%), a wider cell (where the site was the same) by 0.007 eV (0.4%), and more held layers by 0.01 eV (0.6%), where the percentages are of those energies' mean size. r²SCAN+rVV10 makes the clean slab a stronger magnet than rev-vdW-DF2 does (0.81 μB an atom against 0.65), and can stand apart on it: counted from CH₄ and H₂, it puts a C atom 0.48 eV higher, against at most 0.13 on the pure metals without spin.", "method": "Plane-wave PAW DFT in our DFT code. rev-vdW-DF2 made the structures and vibrations, from starts that learned potentials proposed, and r²SCAN+rVV10, optB88-vdW and RPBE are single points on those structures. optB88-vdW is close kin to rev-vdW-DF2, so their agreement shows little, and RPBE has no dispersion, so it binds large fragments too weakly. A star marks what is adsorbed. Each fragment is alone in its cell on a clean face, where a film that grows is crowded and rough. Energies are electronic, with no zero-point energy unless they say so. The slab is Ni64, with its lowest 32 atoms held, in a cell of 0.85 nm² by 22.5 Å, with a dipole correction. Its k-mesh is 2×2 shifted for structures and 3×3 shifted for energies, which are extrapolated from a Gaussian smearing of 0.2 eV. Each energy had a search for lower electronic states. rev-vdW-DF2's also tested for a magnet, and the other methods have spin only where it found one. Wavenumbers are with the slab held still, so by the reduced mass the stretch of a bond to one of its atoms is too low, by up to about half where that atom is much the lighter. Reactants and products are each at their lowest found, and apart, from runs that aren't among those timed here. Atoms count as bonded within 1.22 times the sum of their covalent radii plus 0.1 Å, and hollows of different stacking aren't told apart.", "search": "The learned potential PET-MAD began 18 scans and 40 guesses with the bonds half made, and refined the lowest, which it also tried at 24 other places. Another learned potential climbed from 32 copies of the lowest tops. DFT tried 3 of the lowest paths, and a lower one may exist. Moves between sites and conformers are taken to be faster than the step. One calculator jumped between all these structures, which is the likely cause of any warning on its trajectory's energy.", "known_errors": ["Against 15 barriers of small molecules on Ru, Rh, Ir and NiAl, derived from measurements (three are those of functionals that match molecular beams, one of them RPBE), the mean absolute error was 0.41 eV (46% of the mean size) in rev-vdW-DF2, 0.50 (55%) in r²SCAN+rVV10, 0.35 (39%) in optB88-vdW and 0.16 (18%) in RPBE. On average rev-vdW-DF2 put the 7 from the gas 0.56 eV (77%) too low, the 5 splittings on the surface 0.29 eV (31%) too low and the 3 recombinations 0.28 eV (22%) too high. In rev-vdW-DF2, 29 differences between them of over 0.2 eV (0.87 on average) were 58% off, and 86% had the right sign. So rev-vdW-DF2 missed our pass mark (0.2 eV and 25%, with differences under 50% off and 85% right in sign). RPBE met it. Trends between faces are barely tested. No measured case had a halogen, a precursor or a large ligand, or was on Mo or a silicide.", "A random 162 steps were searched again on PET-MAD alone, about three times as hard and from another seed. In rev-vdW-DF2 its top was over 0.1 eV lower (about 14% of a typical barrier) in 24, and that much higher in 11. Only 10 of the lower ones were converged saddles that lead to the products, and those were at most 0.5 eV lower.", "As a test of the program alone, VASP made r²SCAN+rVV10 single points on the same structures for 1099 steps of smaller fragments without spin. Its barriers differed from our DFT code's by a mean 0.004 eV (0.6% of their mean size), and by at most 0.03."], "outcome": "The top is a saddle that was converged on DFT's forces, with a negative curvature along its mode. DFT relaxations from its two sides gave the structures before and after it. Those could stop at 0.05 eV/Å, so either may be a shelf and no true minimum.", "top_above_the_reactants_eV": {"rev-vdW-DF2": 0.41, "r²SCAN+rVV10": 0.46, "optB88-vdW": 0.41, "RPBE": 0.48, "range": "0.07 eV, 16% of their mean size (0.05 eV without RPBE)"}, "reaction_energy_eV": {"rev-vdW-DF2": -1.08, "r²SCAN+rVV10": -1.06, "optB88-vdW": -1.05, "RPBE": -1.07, "range": "0.03 eV, 3% of their mean size (0.03 eV without RPBE)", "signs": "agree"}, "rates": {"about": "By transition-state theory, at kT/h over the highest in free energy of the top and the two sides, with no tunnelling, diffusion or count of equivalent paths. Where two fragments meet, a constant is per site, and is to be multiplied by both coverages. The adsorbate's atoms vibrate harmonically on a rigid slab, with imaginary modes and those under 50 cm⁻¹ raised to that, which understates the entropy of what is loosely bound.", "°C": [200, 300, 400], "forward": {"rev-vdW-DF2_zero_point_change_to_the_top_eV": -0.06, "rev-vdW-DF2_prefactor_over_the_top_at_300_°C_per_s": "1.3e+13", "log10_rate_constant_per_s": {"rev-vdW-DF2": [9.2, 10.0, 10.5], "r²SCAN+rVV10": [8.8, 9.6, 10.2], "optB88-vdW": [9.2, 10.0, 10.5], "RPBE": [8.6, 9.4, 10.0], "range": [0.6, 0.6, 0.5], "range_without_RPBE": [0.4, 0.4, 0.3]}}, "backward": {"rev-vdW-DF2_zero_point_change_to_the_top_eV": -0.02, "rev-vdW-DF2_prefactor_over_the_top_at_300_°C_per_s": "3.4e+12", "log10_rate_constant_per_s": {"rev-vdW-DF2": [-3.2, -0.4, 1.5], "r²SCAN+rVV10": [-3.4, -0.6, 1.4], "optB88-vdW": [-2.9, -0.2, 1.8], "RPBE": [-3.7, -0.8, 1.2], "range": [0.8, 0.6, 0.6], "range_without_RPBE": [0.5, 0.4, 0.4]}}}, "in_rev-vdW-DF2": {"apart": {"cyclo[CH(O)CHCHCHCH]*": "O to 2 Ni; C to 1 Ni (×4)", "(Cp)*": "C to 1 Ni (×5)", "O*": "O to 3 Ni"}, "along_the_path": {"before": {"eV_against_the_top_on_the_structures_mesh": -0.41, "parting_O1–C2_Å": 1.44, "bonded": "O to 2 Ni; C to 1 Ni (×4)"}, "top": {"eV_against_the_top_on_the_structures_mesh": 0.0, "parting_O1–C2_Å": 1.86, "bonded": "O to 3 Ni; C to 1 Ni (×4)"}, "after": {"eV_against_the_top_on_the_structures_mesh": -1.51, "parting_O1–C2_Å": 3.37, "bonded": "O to 3 Ni; C to 1 Ni (×5)"}}, "at_the_top": {"bonds_to_the_slab_Å": {"O1–Ni(s)": [1.85, 1.89, 1.99], "C4–Ni(s)": [2.06], "C6–Ni(s)": [2.13], "C8–Ni(s)": [1.96], "C10–Ni(s)": [2.12]}, "own_bonds_Å": {"C2–C4": 1.47, "C4–C6": 1.44, "C6–C8": 1.47, "C2–C10": 1.47, "C8–C10": 1.47}, "bader_charge_e": -0.91, "bader_charges_e": {"O1": -0.88, "C2": 0.14, "C4": -0.11, "C6": -0.14, "C8": -0.1, "C10": -0.12}, "work_function_eV": {"clean": 5.33, "with_it": 4.22}, "d_band_centre_of_the_bonded_atoms_when_clean_eV": -1.46, "moment_of_the_cell_μB": {"clean": 41.45, "with_it": 40.49}, "largest_move_of_a_slab_atom_Å": 0.24, "wavenumbers_cm-1": "420i 99 124 144 250 293 337 351 427 565 579 724 726 745 757 830 858 923 932 966 1017 1023 1033 1217 1243 1262 1323 1332 3013 3042 3053 3077 3098", "structure_Å": "O1 0.00 0.00 1.25; C2 0.73 -1.21 2.45; H3 0.35 -0.60 3.27; C4 2.17 -1.33 2.20; H5 2.89 -0.61 2.61; C6 2.47 -2.72 1.98; H7 3.43 -3.18 2.26; C8 1.22 -3.49 1.98; H9 1.15 -4.48 2.43; C10 0.13 -2.51 2.13; H11 -0.84 -2.81 2.55; Ni(s) -0.15 -1.68 0.21; Ni(s) -1.36 0.57 0.08; Ni(s) 1.22 0.61 0.00; Ni(s) 2.46 -1.58 0.18; Ni(s) 1.15 -3.77 0.04"}}, "run_times": ["a search for a fragment's poses with the learned potential PET-MAD (75 atoms): 889 s on 16 vCPUs (Intel Xeon).", "a search for a step's saddles with the learned potential PET-MAD (75 atoms): 1,309 s on 16 vCPUs (Intel Xeon).", "rev-vdW-DF2 search for a saddle and its ends in our DFT code, with the learned potential PET-MAD choosing the steps, 2 runs (75 atoms): 1,122 to 1,449 s each on 16 vCPUs (AMD EPYC, Intel Xeon).", "rev-vdW-DF2 relaxation of a slab in our DFT code (64 atoms): 78 s on 16 vCPUs (AMD EPYC).", "rev-vdW-DF2 single point on a slab in our DFT code, with a search for lower electronic states, 3 runs (64 to 75 atoms): 145 to 493 s each on 16 vCPUs (AMD EPYC, Intel Xeon).", "r²SCAN+rVV10 single point on a slab in our DFT code, with a search for lower electronic states, 2 runs (64 to 75 atoms): 438 to 550 s each on 16 vCPUs (AMD EPYC, Intel Xeon).", "optB88-vdW single point on a slab in our DFT code, with a search for lower electronic states, 2 runs (64 to 75 atoms): 158 to 187 s each on 16 vCPUs (AMD EPYC).", "RPBE single point on a slab in our DFT code, with a search for lower electronic states, 2 runs (64 to 75 atoms): 264 to 316 s each on 16 vCPUs (Intel Xeon).", "searches for saddles and their ends with a learned potential, and not DFT (75 atoms): 11 s on one shared H100.", "rev-vdW-DF2 force constants of an adsorbate by finite differences in our DFT code, 2 runs (75 atoms): 688 to 1,032 s each on 16 vCPUs (AMD EPYC)."]}